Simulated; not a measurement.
{"formula": "YSc3S4", "space_group": "Cmmm", "property": "band gap", "method": {"name": "HSE06, without phonons or spin–orbit coupling", "program": "dft", "known_error": "In our tests HSE06 closed several narrow gaps, of up to 0.3 eV, and an optical one of 0.75 eV. A zero can also be false where the real crystal has a lower symmetry."}, "notes": ["The calculation keeps the crystal's symmetry, so it could miss a gap that needs orbitals or charges to order, or atoms to pair."], "structure": {"cell": {"a": 7.486, "b": 10.59, "c": 3.746}, "sites": [["Y", "2a", 0, 0, 0], ["Sc", "2b", 0.5, 0, 0], ["Sc", "4f", 0.25, 0.25, 0.5], ["S", "4h", 0.2612, 0, 0.5], ["S", "4i", 0, 0.2556, 0]], "relaxed_in": "r²SCAN", "starting_structure": "a calculated one from the Alexandria database"}, "values": {"band_gap_eV": 0.0}, "ground_state": {"method": "r²SCAN", "program": "dft", "energy_above_hull_meV_per_atom": 28, "band_gap_eV": 0.0, "magnetic_order": "none"}, "run_times": {"this_property": ["HSE06 single point with band energies (8 atoms, 147 k-points, bands at 12 k-points): 18 s on 16 vCPUs (AMD EPYC)."]}}